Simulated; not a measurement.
{"formula": "Co3PdAl4", "space_group": "P4/mmm", "property": "orbital make-up of the electronic states", "method": {"name": "r²SCAN, with Löwdin's projections of the states", "program": "our DFT code", "known_error": "In our tests on 61 crystals, our DFT code and VASP agreed within 0.05 eV on a centre and 1 point on a share nine times in ten, but another choice of orbitals often changes a share by 10 to 60% of itself, and typically moves a centre by 0.1 eV, or by 0.3 for an early metal's d and 0.7 for a metal's p."}, "notes": ["Our DFT code projects the states on free atoms' orbitals, made orthogonal by Löwdin's method, and our own script averages over energy, so counts and shares are approximate.", "A shell's centre is the mean energy of the middle 80% of its filled states, over all its element's atoms, and its marks are the means around their 10% and 90% points. Its count includes its share of the bonds, so a formally empty shell has one too.", "Energies are from the Fermi level, and states are counted down to −12 eV, or −17 for Al 3p. A shell may have gaps between its marks, so its centre is a mean and needn't be a level. Weight in a distant band can pull a mark far out, and the centre too.", "Densities of states are of both spins, and are converged to about 5%, except beside narrow peaks and in dips. Those at the Fermi level are averaged over about 0.1 eV, so beside a steep edge they take in its tail.", "The rest of the states lies in shells that aren't named, such as most elements' outer s, or in no orbital, as between the atoms. Most metals' empty p shells aren't projected on, so their neighbours' counts and shares take in part of that weight.", "The remaining notes are on the crystal's structure and ground state.", "r²SCAN puts the magnetic metals Cr, Fe and Co too low in energy beside many of their compounds, so one that has been made can seem unstable, most of all where that element is among its competing phases.", "r²SCAN can give a metal moments that are too large, or that the real one lacks, and can choose the wrong order."], "caution": "The crystal's structure or ground state is in some doubt; see the notes after the results.", "values": {"filled_shells": {"Co 3d": {"electrons_per_atom": 8.1, "centre_eV": -2.07, "lower_mark_eV": -4.0, "upper_mark_eV": -1.0}, "Pd 4d": {"electrons_per_atom": 9.3, "centre_eV": -4.34, "lower_mark_eV": -6.4, "upper_mark_eV": -2.4}, "Al 3p": {"electrons_per_atom": 2.3, "centre_eV": -4.44, "lower_mark_eV": -8.3, "upper_mark_eV": -1.4}}, "states_at_the_fermi_level_per_eV_per_atom": 0.29, "mean_states_per_eV_per_atom_in_ranges_from_the_fermi_level": {"−1.5 to 0 eV": 0.78, "−0.3 to 0 eV": 0.28, "0 to 0.3 eV": 0.3, "0 to 1.5 eV": 0.4}, "shares_at_the_fermi_level_percent": {"Co 3d": 50, "Al 3p": 27, "Pd 4d": 10, "the rest": 13}, "states_at_the_fermi_level_per_eV_per_atom_of_its_element": {"Co 3d": 0.39, "Pd 4d": 0.24, "Al 3p": 0.16}}, "structure": {"cell": {"a": 2.878, "c": 11.741}, "sites": [["Co", "1a", 0, 0, 0], ["Co", "2g", 0, 0, 0.2423], ["Pd", "1b", 0, 0, 0.5], ["Al", "2h", 0.5, 0.5, 0.1196], ["Al", "2h", 0.5, 0.5, 0.3577]], "relaxed_in": "r²SCAN", "starting_structure": "a calculated one from the Alexandria database"}, "ground_state": {"method": "r²SCAN", "program": "our DFT code", "energy_above_hull_meV_per_atom": 21, "magnetic_order": "antiferromagnetic"}, "notes_on_the_results": {"notes": ["Within 1.5 eV of the Fermi level the density of states, per eV and atom and averaged over about 0.1 eV, is highest (1.67) at the lower end of that range. Within 1.5 eV of the Fermi level it is lowest (0.25) at −0.30 eV.", "The remaining notes are on the crystal's structure and ground state.", "In its magnetic order, a distortion strains the crystal by up to 1.3%, which is averaged out in the structure that is given."]}, "run_times": {"this_property": ["Our DFT code, r²SCAN single point with density of states (16 atoms, 216 k-points, 1,584-point k-mesh for the density of states, spin-polarised): 92 s on 16 vCPUs (AMD EPYC)."]}}